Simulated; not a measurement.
{"formula": "RhAs3", "space_group": "Im-3", "property": "relaxed structure and ground state", "method": {"name": "HSEsol", "program": "dft", "in_general": "The crystal is relaxed with density functional theory in a plane-wave PAW code, using HSEsol, a hybrid of PBEsol with a quarter of exact exchange at short range, with spin. DFT starts from a learned potential's guess (PET-MAD or PET-OMat) where that lies near the starting structure, and from the starting structure too where the guess goes far. A few collinear magnetic orders are tried wherever a moment survives, and the relaxation keeps the starting symmetry unless such an order lowers it. All this is at 0 K, for perfectly ordered crystals, without zero-point energy, spin–orbit coupling, a Hubbard U or long-range dispersion forces. Here r²SCAN relaxes each crystal first and searches its magnetic orders. HSEsol then relaxes it again on a coarser k-mesh, and its energy is corrected to the usual mesh by the change that r²SCAN shows between the two. In HSE06, where we tested it, that leaves an error of about 2 meV per atom in an insulator, and up to 20 in a metal. Where both functionals give a crystal no moments and a gap of over 0.15 eV, and r²SCAN shows that the coarser mesh displaces its structure, that is corrected in the same way.", "caveats": ["HSEsol keeps HSE06's screening length, which HSE06's authors chose partly by its agreement with 13 solids' measured band gaps."]}, "structure": {"cell": {"a": 8.391}, "sites": [["Rh", "8c", 0.25, 0.25, 0.25], ["As", "24g", 0, 0.1461, 0.3488]], "relaxed_in": "HSEsol", "starting_structure": "a measured one from the Crystallography Open Database", "before_relaxation": {"space_group": "Im-3", "cell": {"a": 8.451}, "sites": [["Rh", "8c", 0.25, 0.25, 0.25], ["As", "24g", 0, 0.1459, 0.3483]]}}, "values": {"volume_Å3_per_atom": 18.47, "density_g_per_cm3": 7.37, "formation_energy_eV_per_atom": -0.646, "band_gap_eV": 0.0, "magnetic_order": "none"}, "measured": ["Measured at an unlisted temperature: a = 8.451 Å (Acta Chemica Scandinavica A 28, 99, 1974; COD 9015095). The relaxed volume is 2.1% smaller. In the measured cell, the relaxed fractional coordinates put every atom within 0.01 Å of its measured place."], "notes_on_the_results": {"notes": ["Relaxed RhAs₃: space group Im-3, 16 atoms in the primitive cell, 18.47 Å³ per atom, 7.37 g/cm³", "Neighbours: Rh has 6 As at 2.42 Å [RhAs₆ octahedron, angles 84 to 96°]. As has 2 Rh at 2.42 Å and 2 As at 2.45 and 2.54 Å.", "Formation energy: −0.646 eV per atom, from fcc Rh (space group Fm-3m) and black As (space group Cmce; HSEsol puts this form 19 meV per atom lower than grey As).", "Magnetism: no moments. No lower state with moments came from a search in r²SCAN, or from a start with high spins in HSEsol.", "r²SCAN had relaxed the crystal to 19.19 Å³ per atom.", "Band gap (HSEsol): none, or under 0.05 eV. The band edges aren't followed once the gap has closed, so how far the bands overlap or have crossed is unknown."]}, "run_times": {"this_calculation": ["r²SCAN single point, 6 runs (16 atoms): from 8 s (5×5×5 k-mesh, light settings) to 19 s (5×5×5 k-mesh, spin-polarised, light settings) on 4 vCPUs (AMD EPYC), summing to 79 s.", "r²SCAN relaxation (16 atoms, 5×5×5 k-mesh, 4 steps): 6 s on 16 vCPUs (AMD EPYC).", "HSEsol single point, 3 runs (16 atoms, 32 k-points): from 2.5 min to 5.1 min (spin-polarised) on 16 vCPUs (Intel Xeon), summing to 12 min.", "HSEsol relaxation (16 atoms, 32 k-points, 5 steps): 6.0 min on 16 vCPUs (Intel Xeon).", "r²SCAN single point with band energies, 2 runs (16 atoms, 6×6×6 k-mesh): 40 s (bands at 59 k-points) and 81 s (bands at 152 k-points) on 16 vCPUs (Intel Xeon).", "r²SCAN single point with band energies (16 atoms, 6×6×6 k-mesh, bands at 12 k-points): 13 s on 4 vCPUs (AMD EPYC).", "HSEsol single point with band energies (16 atoms, 4×4×4 k-mesh, bands at 2 k-points): 1.9 min on 16 vCPUs (Intel Xeon).", "Together these used 6.1 vCPU-hours."]}}